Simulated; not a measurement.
{"formula": "Ti2GeC", "space_group": "P6_3/mmc", "property": "the elastic constants, and the bulk, shear and Young's moduli", "method": {"name": "small strains, starting from the crystal as relaxed in r²SCAN+D4", "program": "our DFT code", "run_in": "r²SCAN+D4", "as_run": ["Our DFT code strained the relaxed crystal, in r²SCAN+D4."], "in_general": "The cell is strained slightly along each independent direction, its atoms are relaxed, and the elastic constants are read from the stresses, in the ground state's own method and magnetic order. The moduli are Hill's means for a dense polycrystal at 0 K. They say how a perfect crystal gives at first, and nothing of when it yields or breaks. Our DFT code, VASP or ABINIT gives the forces and stresses, and our own scripts fit the constants to them. Outside our DFT code they also relax the atoms, and they correct VASP's stress for its cutoff."}, "notes": ["Our DFT code strained the relaxed crystal, in r²SCAN+D4."], "structure": {"cell": {"a": 3.076, "c": 12.883}, "sites": [["Ti", "4f", "1/3", "2/3", 0.5894], ["Ge", "2c", "1/3", "2/3", 0.25], ["C", "2a", 0, 0, 0]], "relaxed_in": "r²SCAN+D4", "starting_structure": "a calculated one from the Materials Project"}, "values": {"bulk_modulus_in_GPa": 170, "shear_modulus_in_GPa": 117, "Young's_modulus_in_GPa": 285}, "notes_on_the_results": {"notes": ["Elastic constants in GPa (atoms relaxed under strains of about 2%, x along a and y in the plane of a and b): C₁₁ = 310, C₁₂ = 83.7, C₁₃ = 105, C₃₃ = 320, C₄₄ = 128.", "A polycrystal, by Hill's mean: bulk modulus 170 GPa, shear modulus 117 GPa, Young's modulus 285 GPa, Poisson's ratio 0.22.", "A scan of these strained cells with the program dftd4 found no sharp step in D4."]}, "run_times": {"this_calculation": ["Our DFT code, r²SCAN+D4 relaxation in a fixed cell for the elastic constants, 5 runs (8 atoms, 2,904 k-points): from 6 s (1 step) to 2.5 min (5 steps) on 16 vCPUs, summing to 4.4 min.", "dftd4, D4 dispersion coefficients under strain (8 atoms): 1 s on 4 vCPUs (AMD EPYC).", "Together these used 71 vCPU-minutes."]}}